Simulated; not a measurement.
{"formula": "Sr2DySbO6", "space_group": "P2_1/c", "property": "Raman spectrum", "method": {"name": "harmonic modes at Γ, from force constants, Born charges and Raman tensors by perturbation theory in r²SCAN, with Placzek's formula for a powder's areas at 532 nm and 300 K, off resonance", "program": "Our DFT code, with our own scripts for the modes, their symmetries and their areas", "known_error": "In our tests on 40 insulators, half of 110 measured Raman lines were met within 1.4%, and nine in ten within 7%; the line of largest area was the one that is measured strongest in 8 of 10 crystals (whose spectra we took from memory), and no efficiency was set against a measured one."}, "notes": ["Strongest means of largest area. Widths aren't calculated, and a narrow line may stand taller.", "Only a few kinds of bond are examined in naming a mode's motion, so it may also stretch others.", "Our tests of these vibrations against measurement had no crystal with a partly filled 4f shell in the core.", "The values leave out spin–orbit coupling.", "The remaining notes are on the crystal's structure and ground state.", "Dy is calculated as trivalent, with its 4f electrons held in the core, so their moment and levels are left out. Its PAW file is pslibrary's, regenerated with an added f projector that was set by agreement with VASP.", "The gap in r²SCAN is usually too narrow, but the 4f levels that are left out, above all Pr's and Tb's, can really lie inside a wide gap, and make the real one narrower still.", "The ground state's values with spin–orbit coupling are our DFT code's without it, plus the changes that VASP finds in r²SCAN, since our DFT code can't add it with our PAW files that hold 4f electrons in the core."], "caution": "The crystal's structure or ground state is in some doubt; see the notes after the results.", "structure": {"cell": {"a": 5.815, "b": 5.865, "c": 10.07, "beta": 125.04}, "sites": [["Sr", "4e", 0.2583, 0.0329, 0.7505], ["Dy", "2a", 0, 0, 0], ["Sb", "2d", 0.5, 0, 0.5], ["O", "4e", 0.1894, 0.02, 0.2651], ["O", "4e", 0.2683, 0.7007, 0.039], ["O", "4e", 0.3437, 0.2279, 0.0413]], "relaxed_in": "r²SCAN", "starting_structure": "a calculated one from the Materials Project"}, "values": {"lines_allowed_by_symmetry": 24, "strongest_line_cm-1": 747, "strongest_line_percent_of_area": 42, "strongest_line_efficiency_1e-9_per_cm_per_sr": 110, "total_efficiency_1e-9_per_cm_per_sr": 260, "lines": [{"frequency_cm-1": 99, "symmetry": "Ag", "area_percent_of_strongest": "<1", "kinetic_energy_and_motion": "Sr 79%, O 21%"}, {"frequency_cm-1": 112, "symmetry": "Ag", "area_percent_of_strongest": "<1", "kinetic_energy_and_motion": "Sr 57%, O 43%"}, {"frequency_cm-1": 114, "symmetry": "Bg", "area_percent_of_strongest": "<1", "kinetic_energy_and_motion": "Sr 93%"}, {"frequency_cm-1": 127, "symmetry": "Ag", "area_percent_of_strongest": 3, "kinetic_energy_and_motion": "Sr 94%"}, {"frequency_cm-1": 138, "symmetry": "Bg", "area_percent_of_strongest": "<1", "kinetic_energy_and_motion": "Sr 89%"}, {"frequency_cm-1": 143, "symmetry": "Bg", "area_percent_of_strongest": 8, "kinetic_energy_and_motion": "O 89%"}, {"frequency_cm-1": 151, "symmetry": "Bg", "area_percent_of_strongest": 14, "kinetic_energy_and_motion": "O 72%, Sr 28%"}, {"frequency_cm-1": 154, "symmetry": "Bg", "area_percent_of_strongest": 1, "kinetic_energy_and_motion": "Sr 66%, O 34%"}, {"frequency_cm-1": 171, "symmetry": "Ag", "area_percent_of_strongest": 11, "kinetic_energy_and_motion": "Sr 60%, O 40%"}, {"frequency_cm-1": 215, "symmetry": "Ag", "area_percent_of_strongest": 4, "kinetic_energy_and_motion": "O 95%"}, {"frequency_cm-1": 247, "symmetry": "Ag", "area_percent_of_strongest": 12, "kinetic_energy_and_motion": "O 96%"}, {"frequency_cm-1": 264, "symmetry": "Bg", "area_percent_of_strongest": 2, "kinetic_energy_and_motion": "O 90%"}, {"frequency_cm-1": 339, "symmetry": "Ag", "area_percent_of_strongest": 2, "kinetic_energy_and_motion": "O 99%"}, {"frequency_cm-1": 366, "symmetry": "Bg", "area_percent_of_strongest": "<1", "kinetic_energy_and_motion": "O 99%"}, {"frequency_cm-1": 395, "symmetry": "Bg", "area_percent_of_strongest": 5, "kinetic_energy_and_motion": "O 99%"}, {"frequency_cm-1": 405, "symmetry": "Ag", "area_percent_of_strongest": 4, "kinetic_energy_and_motion": "O 100%"}, {"frequency_cm-1": 410, "symmetry": "Ag", "area_percent_of_strongest": 17, "kinetic_energy_and_motion": "O 100%"}, {"frequency_cm-1": 438, "symmetry": "Bg", "area_percent_of_strongest": 6, "kinetic_energy_and_motion": "O 100%"}, {"frequency_cm-1": 571, "symmetry": "Ag", "area_percent_of_strongest": 14, "kinetic_energy_and_motion": "O 100%; stretches Sb–O"}, {"frequency_cm-1": 574, "symmetry": "Bg", "area_percent_of_strongest": 23, "kinetic_energy_and_motion": "O 100%; stretches Sb–O"}, {"frequency_cm-1": 576, "symmetry": "Ag", "area_percent_of_strongest": 10, "kinetic_energy_and_motion": "O 100%; stretches Sb–O"}, {"frequency_cm-1": 701, "symmetry": "Bg", "area_percent_of_strongest": "<1", "kinetic_energy_and_motion": "O 99%; stretches Sb–O"}, {"frequency_cm-1": 733, "symmetry": "Bg", "area_percent_of_strongest": "<1", "kinetic_energy_and_motion": "O 100%; stretches Sb–O"}, {"frequency_cm-1": 747, "symmetry": "Ag", "area_percent_of_strongest": 100, "kinetic_energy_and_motion": "O 100%; stretches Sb–O"}], "optical_modes_by_where_symmetry_allows_them": {"Raman": "12Ag + 12Bg", "infrared": "17Au + 16Bu"}, "mean_electronic_permittivity": 3.72}, "ground_state": {"method": "r²SCAN", "program": "our DFT code", "energy_above_hull_meV_per_atom": 0, "magnetic_order_without_4f_moments": "none"}, "notes_on_the_results": {"notes": ["In the vibration at 747 cm⁻¹, with the largest move of an atom taken as 0.1 Å, the first-order changes of length include +0.09 to +0.10 Å for Sb–O (1.99 to 2.00 Å long), −0.10 to −0.09 Å for Dy–O (2.23 to 2.24 Å long) and −0.02 to 0.00 Å for Sr–O (2.54 to 2.93 Å long, and changing most at 2.55).", "For the three strongest lines, the sites with at least 15% of the kinetic energy are: O2 (35%), O1 (33%) and O3 (32%) in the Ag line at 747 cm⁻¹; O3 (53%) and O2 (47%) in the Bg line at 574 cm⁻¹; O1 (54%), O2 (24%) and O3 (21%) in the Ag line at 410 cm⁻¹. An element's sites are numbered in the structure's order.", "A separate calculation of its harmonic spectrum, by frozen waves, found no imaginary mode at its own wavevectors.", "The remaining notes are on the crystal's structure and ground state.", "Learned potentials relaxed some other structures of this formula and put them higher, and DFT didn't calculate them, so one may still be lower."]}, "run_times": {"this_property": ["Our DFT code, r²SCAN DFPT Γ-point phonons, permittivity and Born charges with their ground state (20 atoms, 36 k-points, 144-point k-mesh for the field's response in a reduced basis): 8.0 min on 16 vCPUs (AMD EPYC).", "Our DFT code, r²SCAN DFPT Raman tensors and χ⁽²⁾ with their ground state (20 atoms, 18 k-points, 144-point k-mesh for the field's response in a reduced basis): 13 min on 16 vCPUs (AMD EPYC).", "Together these used 5.7 vCPU-hours."]}}